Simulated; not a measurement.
{"material": "amorphous Sn₆₄Ga₂₀Si₁₆ oxide", "family": "amorphous oxide semiconductors", "design": {"base": "Sn", "second": "Si", "second_percent": 16, "third": "Ga", "third_percent": 20, "fourth": null, "fourth_percent": 0}, "nominal_atomic_percent": {"Ga": 6.9, "O": 65.52, "Si": 5.52, "Sn": 22.07}, "method": "One cell of this glass, which learned potentials quenched from the melt and DFT then relaxed. One cell's values scatter about the glass's. Springs kept the hot anions from pairing. So fast a quench leaves more disorder than a real glass has, and the composition may really crystallise or unmix. VASP then calculated the cells in r²SCAN+rVV10 at one k-point, without spin. A cell counts as relaxed if no force is over 0.15 eV/Å. A learned potential proposes how the ions follow a strain or a field, and directions in which it slides are pinned. That can leave one cell's modulus a fifth too high. The moduli are Voigt's averages, an upper bound. Neighbours are counted within 1.32 times the cation's usual distance to its three nearest anions, and their means are over the cations. The mean bond length averages each kind of bond's median. The formation energy is from the elements' crystals and molecules, whose runs had their own cutoff and k-meshes, with no correction. The electrons' responses are plain r²SCAN's. The spectrum is of independent electrons on a finer mesh, with the empty bands raised by HSE06's shift. Tauc's line is fitted where α is 30,000 to 200,000 per cm, and no gap is given where it ends well below the cells' lowest transitions. The index is at 633 nm, from ε∞ in a finite field, with that spectrum's dispersion.", "check_against_measurements": {"summary": "Against measurements on dense films and bulk glasses of oxides and oxynitrides, this method's mean error, and its root-mean-square error in a change, were: density 1% low and 5% (45 cases); Young's modulus 18% low and 21% (29 cases); index 1% high and 3% (34 cases); dielectric constant κ 3% low and 37% (76 cases); Tauc gap 13% low and 23% (31 cases, and 1 with no value). Over amorphous materials of all sorts, they were 1% high and 2% for 50 bond lengths, and 1% high and 13% for 53 coordination numbers. No formation energy or thermal conductivity was compared.", "properties": {"density": {"bar": "met", "least_change_taken_as_resolved": "12%"}, "Young's modulus": {"bar": "missed, with an error in a change of 21% (23% among films), against a bar of 11% and 64% for predicting no change", "least_change_taken_as_resolved": "26%"}, "refractive index": {"bar": "missed, with an error in a change of 4.1% among films, against a bar of 3.5% and 19% for predicting no change", "least_change_taken_as_resolved": "7%"}, "dielectric constant κ": {"bar": "missed, with an error in a change of 37% (45% among films), against a bar of 15% and 90% for predicting no change", "least_change_taken_as_resolved": "57%"}, "mean bond length": {"bar": "missed, with an error in a change of 2.7% among films, against a bar of 2% and 22% for predicting no change", "least_change_taken_as_resolved": "4%"}, "mean coordination number": {"bar": "missed, with an error in a change of 13% (15% among films), against a bar of 10% and 69% for predicting no change", "least_change_taken_as_resolved": "17%"}}}, "atoms_in_the_cell": {"Ga": 6, "O": 65, "Si": 6, "Sn": 22}, "density_g_per_cm3": 5.611, "youngs_modulus_gpa": 114.939, "mean_coordination": 5.412, "mean_bond_length_angstrom": 1.992, "formation_energy_ev_per_atom": -1.974, "bulk_modulus_gpa": 98.497, "shear_modulus_gpa": 44.021, "failures": [], "structure_from_the_learned_potential": {"cubic_cell_side_angstrom": 10.802, "positions_angstrom": {"Ga": [[0.317, 6.158, 1.706], [0.528, 10.343, 5.396], [7.832, 7.333, 10.183], [4.345, 2.78, 1.233], [1.791, 5.819, 8.05], [3.22, 1.332, 4.086]], "O": [[8.63, 1.106, 9.51], [6.218, 3.02, 1.065], [5.853, 5.061, 5.727], [0.118, 6.171, 7.353], [10.125, 6.638, 3.214], [2.939, 2.82, 10.751], [9.34, 2.312, 1.556], [6.72, 6.103, 9.254], [7.901, 8.301, 3.567], [3.576, 1.526, 8.524], [9.251, 7.854, 6.476], [2.172, 2.81, 4.982], [4.85, 9.473, 10.249], [10.481, 9.508, 3.818], [6.444, 1.82, 7.785], [8.723, 8.394, 0.984], [9.664, 7.396, 9.789], [5.466, 8.622, 2.288], [7.813, 3.501, 10.02], [9.915, 4.925, 1.136], [10.02, 2.233, 7.639], [0.879, 8.188, 5.852], [0.908, 1.458, 9.881], [7.892, 4.442, 7.285], [10.455, 10.07, 1.28], [1.605, 7.56, 8.845], [0.336, 3.531, 3.019], [2.5, 5.225, 9.773], [8.16, 10.677, 6.083], [1.995, 5.298, 1.677], [3.918, 4.873, 3.877], [8.289, 6.21, 4.951], [6.372, 7.688, 7.0], [8.508, 4.248, 3.212], [1.731, 3.884, 7.634], [7.168, 8.833, 9.333], [7.405, 6.17, 0.863], [3.31, 6.15, 6.936], [10.139, 4.243, 5.546], [4.981, 4.379, 8.748], [10.507, 10.036, 7.227], [3.397, 9.269, 5.814], [7.294, 0.025, 1.151], [7.71, 2.255, 5.347], [10.624, 9.534, 9.676], [6.117, 9.713, 5.073], [4.426, 0.155, 3.096], [2.635, 8.296, 3.418], [4.342, 1.081, 5.706], [3.424, 7.162, 0.557], [0.625, 7.818, 0.971], [1.806, 0.11, 3.934], [4.534, 1.045, 0.456], [8.237, 0.554, 3.508], [4.634, 7.201, 4.757], [10.277, 1.259, 5.126], [3.257, 2.603, 2.687], [4.562, 7.692, 8.703], [2.49, 9.919, 0.773], [6.256, 5.737, 3.204], [4.453, 4.768, 0.776], [5.272, 10.143, 7.754], [1.53, 0.803, 6.593], [2.536, 10.061, 8.874], [1.49, 5.816, 4.655]], "Si": [[8.696, 0.993, 4.969], [3.084, 5.614, 0.469], [5.169, 5.686, 4.349], [5.652, 8.946, 8.833], [10.185, 8.646, 0.19], [9.764, 3.711, 2.227]], "Sn": [[10.451, 0.539, 8.751], [2.143, 4.171, 3.503], [8.115, 2.733, 8.195], [3.008, 8.452, 9.979], [7.825, 1.836, 0.454], [2.697, 0.788, 10.323], [8.827, 9.789, 2.517], [5.339, 10.26, 1.278], [0.61, 2.735, 6.215], [8.035, 4.255, 5.33], [8.09, 6.337, 2.795], [3.227, 3.435, 8.868], [2.641, 7.364, 5.383], [10.405, 6.39, 5.349], [4.51, 9.141, 3.97], [6.321, 4.742, 10.66], [5.418, 6.034, 7.585], [6.211, 0.539, 6.343], [7.575, 8.357, 5.595], [10.604, 8.134, 7.998], [1.311, 9.545, 2.485], [3.299, 0.028, 7.148]]}}, "structure_relaxed_by_dft": {"cubic_cell_side_angstrom": 10.785, "positions_angstrom": {"Ga": [[0.314, 6.143, 1.69], [0.518, 10.316, 5.396], [7.824, 7.325, 10.169], [4.349, 2.779, 1.241], [1.782, 5.808, 8.036], [3.217, 1.335, 4.084]], "O": [[8.616, 1.099, 9.502], [6.225, 3.015, 1.096], [5.848, 5.045, 5.715], [0.103, 6.152, 7.339], [10.111, 6.622, 3.206], [2.932, 2.822, 10.74], [9.331, 2.286, 1.548], [6.709, 6.093, 9.233], [7.877, 8.289, 3.557], [3.581, 1.528, 8.509], [9.231, 7.849, 6.465], [2.17, 2.812, 4.982], [4.845, 9.456, 10.229], [10.452, 9.476, 3.815], [6.446, 1.82, 7.788], [8.714, 8.37, 0.979], [9.661, 7.384, 9.765], [5.458, 8.592, 2.279], [7.804, 3.504, 10.014], [9.904, 4.901, 1.113], [10.008, 2.234, 7.635], [0.881, 8.182, 5.848], [0.913, 1.469, 9.862], [7.881, 4.439, 7.274], [10.435, 10.057, 1.282], [1.601, 7.557, 8.818], [0.339, 3.51, 3.014], [2.502, 5.226, 9.761], [8.146, 10.657, 6.085], [1.995, 5.285, 1.677], [3.904, 4.871, 3.867], [8.27, 6.203, 4.945], [6.36, 7.68, 6.985], [8.497, 4.238, 3.199], [1.722, 3.874, 7.622], [7.166, 8.83, 9.312], [7.401, 6.149, 0.862], [3.308, 6.132, 6.917], [10.11, 4.233, 5.533], [4.975, 4.364, 8.737], [10.476, 10.023, 7.217], [3.39, 9.254, 5.807], [7.282, 0.012, 1.149], [7.671, 2.246, 5.331], [10.617, 9.526, 9.664], [6.103, 9.708, 5.064], [4.421, 0.156, 3.083], [2.628, 8.278, 3.41], [4.339, 1.097, 5.697], [3.425, 7.16, 0.564], [0.64, 7.81, 0.964], [1.794, 0.111, 3.929], [4.543, 1.046, 0.449], [8.21, 0.547, 3.507], [4.636, 7.19, 4.75], [10.255, 1.263, 5.116], [3.25, 2.603, 2.686], [4.551, 7.679, 8.683], [2.485, 9.912, 0.78], [6.252, 5.72, 3.193], [4.455, 4.766, 0.777], [5.27, 10.134, 7.734], [1.525, 0.805, 6.59], [2.529, 10.051, 8.863], [1.484, 5.808, 4.648]], "Si": [[8.675, 0.989, 4.966], [3.084, 5.611, 0.476], [5.162, 5.675, 4.337], [5.648, 8.933, 8.809], [10.177, 8.631, 0.186], [9.752, 3.692, 2.214]], "Sn": [[10.434, 0.541, 8.745], [2.134, 4.166, 3.501], [8.116, 2.74, 8.194], [3.003, 8.437, 9.96], [7.805, 1.825, 0.457], [2.701, 0.791, 10.309], [8.802, 9.775, 2.507], [5.328, 10.234, 1.272], [0.603, 2.736, 6.209], [8.008, 4.249, 5.316], [8.08, 6.331, 2.785], [3.219, 3.431, 8.856], [2.639, 7.351, 5.37], [10.382, 6.375, 5.339], [4.504, 9.126, 3.962], [6.312, 4.734, 10.645], [5.404, 6.025, 7.571], [6.202, 0.56, 6.332], [7.559, 8.355, 5.583], [10.582, 8.122, 7.981], [1.303, 9.529, 2.484], [3.292, 0.027, 7.137]]}}, "run_times": ["melt and quench on the learned potential PET-MAD-S 1.6 (with VASP's single points, to correct its pressure), 6 runs (99 to 101 atoms): 2,980 to 5,884 s each on 16 vCPUs (AMD EPYC).", "r²SCAN+rVV10 relaxation in VASP, 6 runs (99 to 101 atoms): 584 to 3,655 s each on 16 vCPUs (AMD EPYC, Intel Xeon).", "r²SCAN response to a field in VASP, 4 runs (99 to 101 atoms): 2,026 to 2,422 s each on 16 vCPUs (AMD EPYC, Intel Xeon).", "r²SCAN+rVV10 force constants in VASP, 4 runs (99 to 101 atoms): 1,185 to 1,589 s each on 16 vCPUs (AMD EPYC, Intel Xeon).", "r²SCAN+rVV10 elastic constants in VASP, 6 runs (99 to 101 atoms): 1,920 to 3,253 s each on 16 vCPUs (AMD EPYC, Intel Xeon).", "HSE06 levels in VASP, 4 runs (99 to 101 atoms): 315 to 404 s each on 16 vCPUs (AMD EPYC).", "r²SCAN optical spectrum in VASP, 4 runs (99 to 101 atoms): 1,455 to 1,873 s each on 16 vCPUs (AMD EPYC, Intel Xeon)."]}